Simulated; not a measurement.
{"formula": "CaMnOS", "space_group": "Cmc2_1", "property": "relaxed structure and formation energy", "method": {"name": "r²SCAN", "program": "dft", "known_error": "On compounds other than oxides and halides in our tests, it missed measured formation enthalpies by 0.06 eV per atom and volumes by 1.6% on average. Its competing phases and elements may have used any of our builds. Put on one zero, their energies agreed within 0.13 meV per atom in nine of ten, but about one magnetic run in fifty ended in another state."}, "notes": ["A learned potential took the relaxation's first steps, and DFT finished it. No distortion of lower symmetry was looked for, except any that an order of spins or orbitals brings, so the crystal may be unstable against one.", "The hull is built from a list of measured and predicted phases of these elements, in the same method. Most of those were relaxed by a learned potential and then loosely by DFT, which in a few left the potential's cell as it was.", "In our tests the cohesive energies of 22 transition metals missed by 0.4 eV per atom on average, and a compound carries its elements' errors in proportion.", "Our list of phases has no other structure of this formula, so none was compared.", "Its gap is called direct or indirect in the zone of the magnetic cell, which is twice as large as the crystal's primitive cell and folds its bands.", "r²SCAN can choose the wrong magnetic order, or give one to a crystal that really has none."], "caution": "Some of these results are doubtful; see the notes after them.", "structure": {"cell": {"a": 3.765, "b": 13.369, "c": 5.754}, "sites": [["Ca", "4a", 0, 0.1643, 0], ["Mn", "4a", 0, 0.4408, 0.0922], ["O", "4a", 0, 0.429, 0.4382], ["S", "4a", 0, 0.1675, 0.4936]], "relaxed_in": "r²SCAN", "before_relaxation": {"source": "a calculated one from the Open Quantum Materials Database", "space_group": "Cmc2_1", "cell": {"a": 3.797, "b": 13.563, "c": 5.801}, "sites": [["Ca", "4a", 0, 0.1648, 0], ["Mn", "4a", 0, 0.4382, 0.0894], ["O", "4a", 0, 0.4276, 0.4448], ["S", "4a", 0, 0.1714, 0.49]]}}, "values": {"formation_energy_eV_per_atom": -2.205, "energy_above_hull_meV_per_atom": 0, "cohesive_energy_eV_per_atom": 4.98, "band_gap_eV": 2.62, "gap_is_direct": false, "least_direct_gap_eV": 2.77, "density_g_per_cm3": 3.28, "volume_Å3_per_atom": 18.1, "magnetic_order": "antiferromagnetic", "kind_of_order_is_decided_in_this_method": true, "net_moment_μB_per_formula_unit": 0.0, "dimensions_of_bonding": 3, "is_polar": true, "nearest_neighbours_Å": {"Mn–O": 1.95, "Ca–O": 2.29, "Mn–S": 2.44}, "neighbours": {"Ca": "2 O at 2.29 Å (111° apart) and 4 S (1 at 2.84, 1 at 2.91 and 2 at 2.93 Å) [CaO₂S₄ octahedron, angles 80 to 111°]", "Mn": "2 O at 1.95 and 2.00 Å (122° apart) and 2 S at 2.44 Å [MnO₂S₂ tetrahedron, angles 101 to 122°]", "O": "2 Mn at 1.95 and 2.00 Å (112° apart) and 2 Ca at 2.29 Å", "S": "2 Mn at 2.44 Å (101° apart) and 4 Ca (1 at 2.84, 1 at 2.91 and 2 at 2.93 Å)"}, "shortest_distances_of_other_pairs_Å": {"Mn–Mn": 3.28, "Ca–Mn": 3.32, "Ca–Ca": 3.77}, "lowest_mixture_of_other_formulas": [{"formula": "CaS", "space_group": "Fm-3m", "share_of_atoms": 0.5, "formation_energy_eV_per_atom": -2.461, "structure_is_from": "the Materials Project"}, {"formula": "MnO", "space_group": "I-4m2", "share_of_atoms": 0.5, "formation_energy_eV_per_atom": -1.911, "structure_is_from": "our own calculations"}], "energy_above_that_mixture_meV_per_atom": -20}, "notes_on_the_results": {"notes": ["Through its 2 O and 4 S, Ca shares edges with 6 Ca and 3 Mn, and corners with 2 Ca (Ca–S–Ca 178°) and 6 Mn. Through its 2 O and 2 S, Mn shares edges with 3 Ca, and corners with 6 Ca and 4 Mn (Mn–O/S–Mn 101 to 112°).", "The formation energy is relative to fcc Ca, antiferromagnetic δ-Mn (lower in r²SCAN than its usual form), O₂ molecules and orthorhombic S₈.", "The MnO in the mixture lies 37 meV per atom below its usual form, which is in space group Fm-3m (COD 9006658).", "Without a U, the gap in r²SCAN of a compound with moments on an open d shell can be several times too narrow."]}, "run_times": {"relaxation_and_ground_state": ["The learned potential PET-OMat, first guess at the structure, which DFT may not use (8 atoms): 12 s on 4 vCPUs (AMD EPYC).", "r²SCAN single point, 12 runs (spin-polarised): from 11 s (8 atoms, 72 k-points, light settings) to 29 s (8 atoms, 320 k-points) on 4 vCPUs (AMD EPYC), summing to 3.2 min.", "r²SCAN single point, 2 runs (16 atoms, spin-polarised): 9 s (40 k-points, light settings) and 17 s (150 k-points) on 16 vCPUs (AMD EPYC).", "r²SCAN relaxation (8 atoms, 60 k-points, spin-polarised, 5 steps): 22 s on 4 vCPUs (AMD EPYC).", "r²SCAN relaxation (16 atoms, 36 k-points, spin-polarised, 5 steps): 13 s on 16 vCPUs (AMD EPYC).", "r²SCAN single point with band energies, 3 runs (16 atoms, 150 k-points, spin-polarised): from 16 s (bands at 10 k-points) to 72 s (bands at 94 k-points) on 16 vCPUs (AMD EPYC), summing to 1.9 min.", "Together these used 55 vCPU-minutes."]}}